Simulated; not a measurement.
{"formula": "HgWO4", "space_group": "C2/c", "property": "vacancy", "of": {"defect": "Hg vacancy", "charge": 0}, "method": {"name": "r²SCAN supercell, relaxed in a fixed cell", "program": "dft", "known_error": "In 25 pure metals the vacancy's energy was 0.3 eV from the measured one on average and up to 1.1 eV off, and five vacancies other than O's in compounds with a gap were 0.2 to 1.1 eV too low; no alloy or metallic compound was checked, and of magnetic compounds only two oxides, whose O vacancies were 0.3 and 0.9 eV too high."}, "notes": ["It is in a supercell of 72 atoms that repeats every 10.3 Å.", "In the compound the chemical potential of Hg is at most its element's, and wherever it is lower, the vacancy costs less by as much.", "Only the neutral defect was calculated, though in a crystal with a gap a charged one may cost less.", "The values leave out spin–orbit coupling.", "The remaining notes are on the crystal's structure and ground state.", "The gap in r²SCAN is typically 20 to 30% too narrow, by our tests."], "caution": "Some of these results are doubtful; see the notes after them.", "values": {"formation_energy_with_its_atom_put_in_its_element_eV": 4.15, "the_same_with_no_atom_moved_eV": 4.93, "element_as": "solid Hg (space group R-3m)", "change_of_net_moment_muB": 0.0}, "structure": {"cell": {"a": 11.376, "b": 6.074, "c": 5.146, "beta": 112.59}, "sites": [["Hg", "4c", 0.25, 0.25, 0], ["W", "4e", 0, 0.1879, 0.25], ["O", "8f", 0.0962, 0.0918, 0.0301], ["O", "8f", 0.1152, 0.3649, 0.4734]], "relaxed_in": "r²SCAN", "starting_structure": "a measured one from the Crystallography Open Database"}, "ground_state": {"method": "r²SCAN", "program": "dft", "energy_above_hull_meV_per_atom": 0, "magnetic_order": "none"}, "notes_on_the_results": {"notes": ["Relaxing moves the nearest atoms: 2 O by 0.06 Å outwards.", "The crystal's gap in r²SCAN is 2.72 eV, and the vacancy leaves 2.0 holes in the valence band or near it. Electrons or holes crowd the band of so small a cell, and an estimate of that, 0.11 eV, has been taken off the energy. Even so, the vacancy's energy can lie 0.5 eV from a lone one's.", "Many real oxides, nitrides and halides trap a hole on one or two anions beside a cation's vacancy, and a functional without exact exchange tends to spread it. So such a vacancy's empty levels may lie much deeper in the gap, and nothing here shows that it is a shallow acceptor.", "A learned potential (PET-OMat) gave DFT its first guess, and found no other low minimum by pushing the atoms around this vacancy. Two further starting structures for DFT had a new bond between two of the vacancy's anions. Those gave no clearly lower form. Also relaxed: the same site from a starting structure with bonded anions, 0.79 eV higher (its largest move is O's 1.39 Å and its shortest new contact is O–O at 1.42 Å); the same site from a starting structure with bonded anions, 1.01 eV higher (its largest move is O's 1.47 Å and its shortest new contact is O–O at 1.44 Å)."]}, "run_times": {"this_property": ["The learned potential PET-OMat, relaxations of a supercell with a vacancy (71 atoms, 1 defect position): 2.4 min on 16 vCPUs (AMD EPYC).", "r²SCAN relaxation in a fixed cell, 4 runs (5 k-points): from 25 s (71 atoms, 7 steps) to 52 s (71 atoms, 13 steps) on 16 vCPUs (AMD EPYC), summing to 2.5 min.", "r²SCAN single point, 8 runs (71 atoms): from 13 s (5 k-points) to 50 s (3×3×3 k-mesh) on 16 vCPUs (AMD EPYC), summing to 3.7 min.", "r²SCAN single point, 2 runs (12 atoms): 6 s (30 k-points) and 11 s (162 k-points) on 4 vCPUs (AMD EPYC).", "Together these used 2.3 vCPU-hours.", "Its runs, timed or not, include those on the perfect crystal, but not any shared ones behind its element's energy."]}}